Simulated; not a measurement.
{"formula": "TiCo3H", "space_group": "Pm-3m", "property": "magnetic ground state among collinear orders", "method": {"name": "r²SCAN", "program": "dft", "known_error": "On metals of V to Ni other than oxides and halides in our tests, it told rightly whether a magnet has a net moment or is an antiferromagnet in 82 of 96, made strong magnets' net moments 14% too large on average, and gave moments to 13 of 22 that have no magnetic order. Its competing phases and elements may have used any of our builds. Put on one zero, their energies agreed within 0.13 meV per atom in nine of ten, but about one magnetic run in fifty ended in another state."}, "notes": ["The moments are spins alone, and a site's is that within a sphere whose radius is about 0.4 of its atom's shortest bond.", "Moments that are too large can reverse the polarisation's sign, as they do in iron.", "In our tests r²SCAN made most magnetic metals' net moments too large, a few by over half. A weak moment can be several times too large, and even a large one may not be real.", "r²SCAN puts the magnetic metals Cr, Fe and Co too low in energy beside many of their compounds, so this crystal's energy above the hull may be too high."], "caution": "Some of these results are doubtful; see the notes after them.", "values": {"magnetic_order": "ferrimagnetic", "kind_of_order_is_decided_in_this_method": true, "net_moment_μB_per_formula_unit": 1.83, "magnetisation_T": 0.45, "site_moments_μB": {"Ti": -0.52, "Co": 0.91}, "spin_polarisation_at_fermi_level_percent": -90, "list_of_orders": [{"order": "the ground state's order (spins opposed in all of the Co–Ti pairs at 2.55 Å and none of the Co–Co pairs at 2.55 Å)", "energy_meV_per_magnetic_atom": 0}, {"order": "spins opposed in 1/3 of the Co–Co pairs at 2.55 Å (no moment on Ti and 0.6 μB on Co)", "energy_meV_per_magnetic_atom": 40}, {"order": "spins opposed in 2/3 of the Co–Co pairs at 2.55 Å (0.1 μB on Ti and 0.3 to 0.6 μB on Co)", "energy_meV_per_magnetic_atom": 46}]}, "structure": {"cell": {"a": 3.613}, "sites": [["Ti", "1a", 0, 0, 0], ["Co", "3c", 0, 0.5, 0.5], ["H", "1b", 0.5, 0.5, 0.5]], "relaxed_in": "r²SCAN", "starting_structure": "a calculated one from the Open Quantum Materials Database"}, "ground_state": {"method": "r²SCAN", "program": "dft", "energy_above_hull_meV_per_atom": 93}, "notes_on_the_results": {"notes": ["By their coarse meshes of k-points, the list's energies can be several meV off.", "The polarisation is averaged over about 0.1 eV, and is negative since it favours the minority spin.", "Spins are opposed in all of the Co–Ti pairs at 2.55 Å and in none of the Co–Co pairs at 3.61 Å.", "This is the lowest state found from nine collinear starts. The list's distances and energies, per Ti or Co atom, are from rougher runs with fewer k-points, on the structure relaxed from parallel spins. Some spins of a parallel start turned over by themselves, so there is no relaxed parallel state to compare with. The list leaves out the state without moments, which lies at +48."]}}